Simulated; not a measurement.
{"formula": "Fe2Cl3F", "space_group": "C2/m", "property": "one free layer's structure and bands, and the energy to peel it off the crystal", "method": {"name": "r²SCAN+U+rVV10 (U = 2.5 eV on Fe), with HSE06 for the gap that is marked so", "program": "dft", "known_error": "Layers with moments or a Hubbard U are all but untested against measurement, and in our tests of r²SCAN+rVV10 on others its exfoliation energies lay within the wide scatter of measurements for three crystals and 35% under the one measurement for a fourth, the gaps of 11 monolayers were on average a fifth narrower than tunnelling spectra give on a substrate (which itself narrows them), and the ionisation energies of three dichalcogenides were within 0.15 eV of the usual values on a substrate, so that with the narrow gaps their affinities came out 0.4 to 0.6 eV too large, while wide-gap BN's ionisation energy was 1.5 eV too small. Those tests were all without HSE06."}, "notes": ["The gap is called direct or indirect in the zone of the layer's magnetic cell.", "X lies along the layer's a, and Y along its b.", "The layer's gap and levels depend on the Hubbard U, and on the program: in our tests on three such layers, two programs' gaps differed by 0.03 to 0.5 eV.", "The layer's values leave out spin–orbit coupling.", "The free layer keeps the order of spins that it has within the crystal, and no other was tried.", "The shortest contact between the crystal's layers is Cl–Cl.", "The layer was relaxed with about 14 Å of vacuum between its images, keeping its symmetry, and wasn't tested for distortions or unstable vibrations. Its cell is converged to about 0.3% by its stress, with any steps made between relaxations in fixed cells.", "The space group and the ground state are the bulk crystal's, as are the sizes of the errors in the later notes, though their warnings about the method hold for the layer too.", "The remaining notes are on the crystal's structure and ground state.", "In our tests on five chlorides and bromides, the gap in r²SCAN with a U was up to 1.5 eV too narrow. We have tested no fluoride, whose gap may be several eV too narrow.", "r²SCAN+U+rVV10 can choose the wrong magnetic order, or give one to a crystal that really has none."], "caution": "Some of these results are doubtful; see the notes after them.", "values": {"exfoliation_energy_meV_per_Å2": 9.2, "exfoliation_energy_meV_per_atom": 31, "exfoliation_energy_from_a_better_stacking_meV_per_Å2": 11.3, "layer_band_gap_eV": 3.09, "layer_gap_is_direct": null, "layer_least_direct_gap_eV": 3.1, "layer_least_direct_gap_at": "Y", "layer_band_gap_hse06_eV": 3.67, "layer_ionisation_energy_eV": 6.95, "layer_electron_affinity_eV": 3.87, "layer_magnetic_order": "antiferromagnetic", "layer_thickness_between_outermost_nuclei_Å": 3.77, "layer_strain_when_freed_percent": {"least": -0.5, "greatest": -0.1}, "layer_spacing_in_the_crystal_Å": 6.28, "shortest_contact_between_layers_Å": 3.49}, "structure": {"free_layer": {"layer_group_in_its_standard_setting": "p2_1/m11", "cell": {"a": 3.537, "b": 22.995, "gamma": 90.0}, "columns": ["element", "x", "y", "height_Å", "moment_within_its_sphere_μB"], "atoms": [["Fe", 0.75, 0.1869, -0.402, -3.42], ["Fe", 0.75, 0.6869, -0.402, 3.42], ["Fe", 0.25, 0.0638, -0.343, -3.49], ["Fe", 0.25, 0.5638, -0.343, 3.49], ["Fe", 0.75, 0.4362, 0.343, 3.49], ["Fe", 0.75, 0.9362, 0.343, -3.49], ["Fe", 0.25, 0.3131, 0.402, 3.42], ["Fe", 0.25, 0.8131, 0.402, -3.42], ["Cl", 0.25, 0.1481, -1.886, -0.08], ["Cl", 0.25, 0.6481, -1.886, 0.08], ["Cl", 0.75, 0.006, -1.516, -0.09], ["Cl", 0.75, 0.506, -1.516, 0.09], ["Cl", 0.75, 0.2852, -1.266, 0.01], ["Cl", 0.75, 0.7852, -1.266, -0.01], ["Cl", 0.25, 0.2148, 1.266, -0.01], ["Cl", 0.25, 0.7148, 1.266, 0.01], ["Cl", 0.25, 0.494, 1.516, 0.09], ["Cl", 0.25, 0.994, 1.516, -0.09], ["Cl", 0.75, 0.3519, 1.886, 0.08], ["Cl", 0.75, 0.8519, 1.886, -0.08], ["F", 0.25, 0.3958, -0.38, 0.1], ["F", 0.25, 0.8958, -0.38, -0.1], ["F", 0.75, 0.1042, 0.38, -0.1], ["F", 0.75, 0.6042, 0.38, 0.1]], "relaxed_in": "r²SCAN+U+rVV10 (U = 2.5 eV on Fe)"}, "bulk_crystal": {"cell": {"a": 15.588, "b": 3.539, "c": 11.551, "beta": 126.31}, "sites": [["Fe", "4i", 0.2238, 0, 0.3527], ["Fe", "4i", 0.274, 0, 0.8909], ["Cl", "4i", 0.1304, 0, 0.919], ["Cl", "4i", 0.146, 0, 0.4838], ["Cl", "4i", 0.3936, 0, 0.8176], ["F", "4i", 0.2852, 0, 0.2364]], "relaxed_in": "r²SCAN+U+rVV10 (U = 2.5 eV on Fe)", "starting_structure": "a calculated one from the Alexandria database"}}, "ground_state": {"method": "r²SCAN+U+rVV10", "program": "dft", "energy_above_hull_meV_per_atom": 46, "magnetic_order": "antiferromagnetic"}, "notes_on_the_results": {"notes": ["By an estimate from runs of rigid layers, the crystal would gain 2.1 meV/Å² by sliding its layers to another stacking.", "The layer's gap comes out indirect, with its valence top at Y and its conduction bottom at a point 0.4 of the way from Γ to S, but by under 0.1 eV, too little for the method to settle.", "In HSE06, by the DFT code, at the same positions and without spin–orbit coupling, the layer's gap is 3.67 eV. The crystal's gap in HSE06 is 3.66 eV.", "The cell given is the layer's magnetic one, with 2 times the area of its chemical cell.", "Its electrons with a Hubbard U keep the orbitals that they fill in the crystal."]}, "run_times": {"this_property": ["r²SCAN+U+rVV10 single point, 10 runs (24 atoms, spin-polarised): from 14 s to 38 s (both of those: 35 k-points) on 16 vCPUs, summing to 4.0 min.", "r²SCAN+U+rVV10 relaxation in a fixed cell, 4 runs (24 atoms, 7 k-points, spin-polarised, cell with vacuum): from 55 s to 65 s (both of those: 4 steps) on 16 vCPUs, summing to 4.1 min.", "r²SCAN+U+rVV10 single point with band energies, 2 runs (24 atoms, 7 k-points, spin-polarised, cell with vacuum): 2.8 min (bands at 28 k-points) and 4.7 min (bands at 34 k-points) on 16 vCPUs (Intel Xeon).", "HSE06 single point with band energies (24 atoms, 5 k-points, bands at 4 k-points, spin-polarised, cell with vacuum): 3.9 min on 32 vCPUs (Intel Xeon).", "HSE06 single point with band energies, 2 runs (24 atoms, 12 k-points, bands at 2 k-points, spin-polarised): 43 to 60 s each on 16 vCPUs (AMD EPYC).", "PBEsol+U single point, 2 runs (24 atoms, 12 k-points, spin-polarised): 21 to 45 s each on 4 vCPUs (Intel Xeon).", "PBEsol+U search for the lowest filling of the orbitals (24 atoms, 12 k-points, spin-polarised, light settings): 16 min on 4 vCPUs (Intel Xeon).", "Together these used 7.8 vCPU-hours."]}}